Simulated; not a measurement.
{"formula": "Pd2Se3", "space_group": "R-3c", "property": "relaxed structure and formation energy", "method": {"name": "r²SCAN", "program": "dft", "known_error": "On compounds other than oxides and halides in our tests, it missed measured formation enthalpies by 0.06 eV per atom and volumes by 1.6% on average. Its competing phases and elements may have used any of our builds. Put on one zero, their energies agreed within 0.13 meV per atom in nine of ten, but about one magnetic run in fifty ended in another state."}, "notes": ["A learned potential took the relaxation's first steps, and DFT finished it. No distortion of lower symmetry was looked for, except any that an order of spins or orbitals brings, so the crystal may be unstable against one.", "The hull is built from a list of measured and predicted phases of these elements, in the same method. Most of those were relaxed by a learned potential and then loosely by DFT, which in a few left the potential's cell as it was.", "In our tests the cohesive energies of 22 transition metals missed by 0.4 eV per atom on average, and a compound carries its elements' errors in proportion.", "The states at the Fermi level are averaged over about 0.1 eV.", "The formation energy is relative to fcc Pd (ferromagnetic in r²SCAN, unlike the real metal; the moments lower that metal by about 10 meV per Pd atom) and trigonal Se."], "structure": {"cell": {"a": 6.479, "c": 16.862}, "sites": [["Pd", "12c", 0, 0, 0.153], ["Se", "18e", 0.3055, 0, 0.25]], "relaxed_in": "r²SCAN", "before_relaxation": {"source": "a calculated one from the Alexandria database", "space_group": "R-3c", "cell": {"a": 6.557, "c": 16.827}, "sites": [["Pd", "12c", 0, 0, 0.1514], ["Se", "18e", 0.3035, 0, 0.25]]}}, "values": {"formation_energy_eV_per_atom": -0.295, "energy_above_hull_meV_per_atom": 56, "cohesive_energy_eV_per_atom": 3.45, "band_gap_eV": 0.0, "states_at_fermi_level_per_eV_per_atom": 0.46, "unenhanced_sommerfeld_coefficient_mJ_per_K2_per_mol_of_atoms": 1.08, "density_g_per_cm3": 7.31, "volume_Å3_per_atom": 20.43, "magnetic_order": "none", "dimensions_of_bonding": 3, "is_polar": false, "nearest_neighbours_Å": {"Pd–Se": 2.54}, "neighbours": {"Pd": "6 Se (3 at 2.54 and 3 at 2.57 Å) [PdSe₆ octahedron, angles 84 to 100°]", "Se": "4 Pd (2 at 2.54 and 2 at 2.57 Å)"}, "shortest_distances_of_other_pairs_Å": {"Pd–Pd": 3.27}, "lowest_mixture_of_other_formulas": [{"formula": "PdSe2", "space_group": "Pbca", "share_of_atoms": 0.6, "formation_energy_eV_per_atom": -0.325, "structure_is_from": "the Materials Project"}, {"formula": "PdSe", "space_group": "P4_2/m", "share_of_atoms": 0.4, "formation_energy_eV_per_atom": -0.389, "structure_is_from": "the Materials Project"}], "energy_above_that_mixture_meV_per_atom": 56}, "notes_on_the_results": {"notes": ["Through its 6 Se, Pd shares a face with 1 Pd, edges with 3 Pd, and corners with 9 Pd (Pd–Se–Pd 121 to 133°).", "Another structure of this formula, one from OQMD in space group Pmmn, lies 46 meV per atom below the crystal. That structure has a formation energy of −0.341 eV per atom and 24.9 Å³ per atom, and is listed with 10 atoms in its primitive cell. On its own mesh of k-points, that structure's gap is 0.3 eV in r²SCAN (a full calculation, which looks between those k-points, may find it up to 1 eV narrower, or closed).", "No lower state came from starting with parallel or opposed spins."]}, "run_times": {"relaxation_and_ground_state": ["The learned potential PET-MAD, first guess at the structure, which DFT may not use (10 atoms): 15 s on 4 vCPUs (AMD EPYC).", "r²SCAN single point, 10 runs (10 atoms): from 12 s (196 k-points, light settings) to 32 s (196 k-points, spin-polarised, light settings) on 4 vCPUs (AMD EPYC), summing to 3.5 min.", "r²SCAN single point, 2 runs (20 atoms, 108 k-points, spin-polarised, light settings): 17 to 19 s each on 16 vCPUs (AMD EPYC).", "r²SCAN relaxation (10 atoms, 6×6×6 k-mesh, 6 steps): 10 s on 16 vCPUs (AMD EPYC).", "r²SCAN single point with band energies (10 atoms, 6×6×6 k-mesh, bands at 116 k-points): 13 s on 16 vCPUs (AMD EPYC).", "Together these used 31 vCPU-minutes."]}}